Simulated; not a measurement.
{"formula": "KMn5(SeO3)6", "space_group": "C2/c", "property": "magnetic ground state among collinear orders", "method": {"name": "r²SCAN+U (U = 1.7 eV on Mn)", "program": "dft", "known_error": "On oxides and halides with a U in our tests, it told rightly whether a magnet has a net moment or is an antiferromagnet in 158 of 184, missed measured ordered moments by 0.3 μB on average, and gave an order to 10 of 11 that really have none. Its competing phases and elements may have used any of our builds. Put on one zero, their energies agreed within 0.13 meV per atom in nine of ten, but about one magnetic run in fifty ended in another state."}, "notes": ["The moments are spins alone, and a site's is that within a sphere whose radius is about 0.4 of its atom's shortest bond.", "A label such as Mn1 counts that element's sites, in the structure's order.", "In our tests on oxides of divalent Mn or Ni, the gap in r²SCAN with a U was mostly too narrow, by up to 1.8 eV."], "caution": "Some of these results are doubtful; see the notes after them.", "values": {"magnetic_order": "antiferromagnetic", "kind_of_order_is_decided_in_this_method": true, "net_moment_μB_per_formula_unit": 0.0, "site_moments_μB": {"Mn1": [3.44, -3.44], "Mn2": [4.23, -4.23], "Mn3": [4.21, -4.21], "O3": [0.04, -0.04], "O9": [0.03, -0.03]}, "list_of_orders": [{"order": "the ground state's order (spins opposed in none of the Mn2–Mn3 pairs at 3.30 Å, all of the Mn2–Mn2 pairs at 4.82 Å and all of the Mn3–Mn3 pairs at 5.46 Å)", "energy_meV_per_magnetic_atom": -4.6}, {"order": "spins opposed in 1/4 of the Mn2–Mn3 pairs at 3.30 Å, all of the Mn2–Mn2 pairs at 4.82 Å and half of the Mn3–Mn3 pairs at 5.46 Å", "energy_meV_per_magnetic_atom": -3.6}, {"order": "spins opposed in half of the Mn2–Mn3 pairs at 3.30 Å, all of the Mn2–Mn2 pairs at 4.82 Å and all of the Mn3–Mn3 pairs at 5.46 Å", "energy_meV_per_magnetic_atom": -3.3}, {"order": "spins opposed in all of the Mn2–Mn3 pairs at 3.30 Å, all of the Mn2–Mn2 pairs at 4.82 Å and none of the Mn3–Mn3 pairs at 5.46 Å", "energy_meV_per_magnetic_atom": -3.3}, {"order": "parallel spins", "energy_meV_per_magnetic_atom": 0}]}, "structure": {"cell": {"a": 17.701, "b": 10.259, "c": 9.637, "beta": 91.6}, "sites": [["K", "4e", 0, 0.0007, 0.25], ["Mn", "4e", 0, 0.3856, 0.25], ["Mn", "8f", 0.1693, 0.4996, 0.1632], ["Mn", "8f", 0.1852, 0.1877, 0.7484], ["Se", "8f", 0.0353, 0.3508, 0.915], ["Se", "8f", 0.1501, 0.2371, 0.4086], ["Se", "8f", 0.1922, 0.1149, 0.0839], ["O", "8f", 0.0578, 0.2486, 0.3458], ["O", "8f", 0.0703, 0.4783, 0.8132], ["O", "8f", 0.0775, 0.3903, 0.0708], ["O", "8f", 0.0825, 0.2214, 0.8555], ["O", "8f", 0.1467, 0.0211, 0.6366], ["O", "8f", 0.1509, 0.312, 0.5668], ["O", "8f", 0.1973, 0.3453, 0.3108], ["O", "8f", 0.2279, 0.3789, 0.8119], ["O", "8f", 0.2293, 0.0731, 0.9267]], "relaxed_in": "r²SCAN+U (U = 1.7 eV on Mn)", "starting_structure": "a calculated one from the Materials Project"}, "ground_state": {"method": "r²SCAN+U", "program": "dft", "energy_above_hull_meV_per_atom": 0}, "notes_on_the_results": {"notes": ["By their coarse meshes of k-points, the list's energies can be several meV off.", "Spins are parallel out to 3.35 Å, and opposed in all of the Mn2–Mn2 pairs at 4.82 Å and in all of the Mn1–Mn2 pairs at 5.06 Å.", "This is the lowest state found from 75 collinear starts. The list's distances and energies, per Mn, are from rougher runs with fewer k-points, on the structure relaxed from parallel spins. With the full k-points, and relaxed only where that promised a gain, this state lies 4.6 meV per Mn below parallel spins. Relaxing this order promised next to no gain, so its structure is the one to which the parallel start relaxed. The list leaves out further states, from −2.6 up.", "The electrons with a U may settle in several states, and this is the lowest that a search found in this cell."]}}